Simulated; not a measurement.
{"material": "amorphous Al₄₈Ge₄₀Zr₁₂ oxide", "nominal_atomic_percent": {"Al": 17.39, "Ge": 14.49, "O": 63.77, "Zr": 4.35}, "how_its_cells_were_made": "The learned potential PET-MAD-S 1.6 cooled 6 melts of about 101 atoms (starting temperature 3200 to 3600 K) at 70 to 79 K/ps, with its pressure corrected to DFT's, to 45% of their starting temperature, and then to 300 K in a few ps. VASP, in r²SCAN+rVV10 without spin, then relaxed each glass's atoms and volume at 0 K. Springs kept the hot anions from pairing. So fast a quench leaves more disorder than a real glass has, and the composition may really crystallise or unmix.", "cell": "Number 3 of 6. One cell's values scatter about the glass's.", "atoms_in_the_cell": {"Al": 18, "Ge": 15, "O": 65, "Zr": 4}, "structure": {"method": "A learned potential's quench, last relaxed in r²SCAN+rVV10 by our DFT code.", "cubic_cell_side_angstrom": 10.573, "positions_angstrom": {"Al": [[3.22, 10.13, 10.17], [6.29, 10.28, 1.5], [4.3, 4.25, 9.95], [0.94, 7.74, 4.32], [8.48, 0.73, 3.29], [3.44, 6.34, 6.17], [0.75, 1.74, 7.01], [7.03, 7.31, 1.55], [0.63, 4.74, 5.42], [8.87, 10.36, 7.79], [1.57, 3.37, 9.5], [0.21, 10.12, 5.3], [2.4, 6.27, 1.13], [3.48, 3.75, 7.0], [5.03, 5.16, 2.17], [9.6, 4.41, 7.71], [5.48, 1.2, 10.25], [8.45, 2.16, 10.03]], "Ge": [[3.22, 9.06, 5.26], [1.78, 2.06, 4.09], [0.29, 0.66, 10.32], [9.59, 9.16, 2.22], [2.27, 7.86, 8.84], [6.56, 3.14, 8.07], [6.68, 0.4, 5.63], [4.3, 8.03, 2.8], [10.06, 6.25, 2.47], [9.7, 7.41, 6.99], [6.4, 5.03, 5.64], [5.77, 8.57, 9.56], [10.54, 6.26, 9.61], [3.92, 0.87, 7.23], [6.28, 8.1, 6.31]], "O": [[10.37, 9.82, 0.79], [1.83, 9.47, 9.25], [4.04, 8.47, 9.94], [4.24, 0.49, 8.94], [5.82, 8.55, 1.95], [7.88, 3.55, 0.54], [0.85, 1.24, 5.25], [7.98, 10.08, 2.1], [1.94, 3.35, 0.65], [4.42, 2.62, 10.51], [3.93, 5.39, 0.73], [2.93, 9.95, 6.76], [6.4, 10.03, 10.29], [6.58, 1.46, 1.32], [6.79, 1.86, 9.26], [9.2, 0.57, 9.36], [7.67, 0.8, 6.99], [7.31, 3.91, 6.65], [1.0, 5.41, 1.77], [2.88, 7.77, 1.86], [3.19, 6.88, 7.83], [7.09, 1.27, 4.18], [1.67, 6.75, 10.18], [4.99, 0.51, 5.89], [8.45, 3.5, 8.75], [5.98, 8.8, 7.87], [2.31, 4.87, 6.12], [0.97, 3.64, 4.02], [6.82, 7.33, 10.3], [9.72, 10.17, 3.81], [4.63, 7.78, 5.82], [10.39, 8.32, 5.63], [3.44, 2.01, 3.69], [6.66, 5.58, 1.5], [6.99, 9.27, 5.23], [10.37, 0.14, 6.96], [0.26, 6.09, 4.18], [0.96, 1.83, 8.83], [7.13, 6.58, 6.11], [2.65, 2.11, 6.82], [0.01, 3.36, 6.66], [2.49, 7.35, 5.07], [9.5, 6.28, 0.45], [8.9, 6.0, 8.62], [4.95, 2.66, 7.42], [3.03, 4.09, 8.74], [4.74, 6.42, 3.32], [9.19, 4.71, 2.56], [10.06, 2.18, 0.37], [4.21, 9.42, 3.83], [2.03, 0.69, 0.32], [5.92, 4.57, 9.16], [6.72, 4.55, 4.04], [8.59, 8.61, 7.59], [4.72, 5.03, 6.24], [0.31, 7.94, 2.61], [1.22, 1.66, 2.47], [1.63, 9.48, 4.43], [5.07, 3.45, 2.28], [9.96, 5.71, 6.48], [0.42, 7.43, 8.29], [8.55, 7.57, 2.39], [4.38, 0.22, 0.98], [0.32, 4.58, 9.1], [9.0, 2.28, 2.79]], "Zr": [[3.27, 1.98, 1.59], [7.67, 5.26, 10.1], [0.13, 3.37, 2.0], [7.17, 3.28, 2.47]]}}, "density": {"method": "The volume that VASP's r²SCAN+rVV10 gave after the learned potential's quench.", "known_error": "It was 4% from the measured density (root mean square) in 45 oxide glasses and dense films.", "g_per_cm3": 4.19}, "thermal_conductivity": {"method": "Calculated by the harmonic theory of Allen and Feldman, in r²SCAN+rVV10 without spin, by our plane-wave PAW DFT code. That relaxed the cell's atoms again at its volume, to 0.003 eV/Å, and found its force constants by perturbation theory, at 500 eV and Γ. They were interpolated to 4×4×4 wavevectors, with the long-ranged forces of the Born charges. A mode's diffusivity sums its couplings to the others by the heat flux, and we gave that sum's delta function a Gaussian's standard deviation of 1.4 meV, which is four spacings of the lower half of the modes. The modes have Bose–Einstein statistics, and the structure is frozen at every temperature. Anharmonicity, the long free paths of sound waves, any electrons' heat and a film's interfaces are left out.", "known_error": "It usually reads low, and it failed its check on films. For about 55 bulk oxide glasses at room temperature, it gave a median 0.8 of the measured value, and 0.65 to 1.1 for eight in ten. About a quarter of those were measured as diffusivities, which we multiplied by our own heat capacities. For 19 oxide and nitride films the median was 0.8 too, but that range was 0.5 to 1.6, and it predicted the changes between one laboratory's films no better than assuming none. In–Zn and In–Ga–Zn oxides read 0.45 to 0.75, and no oxide of Hf or Zr could be checked. Other temperatures are nearly unchecked, and the cold values can be much lower still, as Si₃N₄'s was at 100 K.", "at_300_k_w_per_m_k": 1.0, "along_x_y_and_z_at_300_k_w_per_m_k": [0.954, 1.07, 0.977], "by_temperature_w_per_m_k": {"100 K": 0.444, "150 K": 0.653, "200 K": 0.807, "250 K": 0.919, "300 K": 1.0, "400 K": 1.11, "500 K": 1.17, "600 K": 1.2}}, "dielectric_response": {"method": "Perturbation theory in r²SCAN+rVV10 by our DFT code, on a shifted 2×2×2 mesh, with the ions' part from the harmonic modes at Γ. One soft mode can dominate that part in a cell.", "known_error": "These weren't themselves checked against measurements. In 356 oxide cells both constants were a median 2% above those of a method in VASP, whose static constant erred by about 25% against measured oxides. That one was 1.6 to 1.8 times too high for five of nine films with much La or Zr, and only 0.4 to 0.6 of the four highest measured constants, those of Nb₂O₅, SrTa₂O₆, LaLuO₃ and a bismuth borate.", "electronic_dielectric_constant": 3.25, "static_dielectric_constant": 10.9, "mean_born_charges_e": {"Al": 2.89, "Ge": 3.56, "O": -1.91, "Zr": 4.73}}, "run_times": ["r²SCAN+rVV10 relaxation, perturbation theory with a field and Allen–Feldman sums in our DFT code (102 atoms): 513 s on 16 vCPUs (AMD EPYC)."]}